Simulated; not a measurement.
{"formula": "V6C2N", "space_group": "P-31m", "property": "surface energy and work function", "of": {"face": "(0 0 0 1)", "terminations": ["N, with 3 V at 1.08 Å beneath it as cut", "3 V, with 2 C at 1.16 Å beneath it as cut"]}, "method": {"name": "r²SCAN on a slab", "program": "dft", "known_error": "In our r²SCAN tests, work functions were 0.2 eV too low on average and up to 0.7 (37 faces of 16 crystals), and five elements' mean surface energies within 21% of measurement; compounds' are untested."}, "notes": ["The surface stress is rough: in our test on one face of a metal, it went from 0.8 to 1.9 N/m with the mesh and the thickness.", "The cut breaks 42.2 V–V (2.68 to 2.74 Å) and 14.1 V–N (2.00 Å) bonds per nm², for the two new faces together.", "The slab's two sides differ, so its energy and stress are their means, and any pair of numbers is in the order of the terminations.", "The slab is bare and stoichiometric. A learned potential (PET-OMat) chose its cut and starting positions, from which r²SCAN relaxed it, with its middle held. A reconstruction may have been missed, and no other thickness was tried."], "structure": {"cell": {"a": 4.961, "c": 4.477}, "sites": [["V", "6k", 0.3403, 0, 0.2589], ["C", "2c", "1/3", "2/3", 0], ["N", "1b", 0, 0, 0.5]], "relaxed_in": "r²SCAN", "starting_structure": "a calculated one, made by putting other elements into a structure from the Materials Project or the Crystallography Open Database and relaxing it with the learned potential PET-OMat", "slab": {"atoms": 27, "thickness_A": 13.4, "surface_cell": {"a": 4.96, "b": 4.96, "gamma": 120.0}}}, "values": {"mean_surface_energy_J_per_m2": 3.57, "work_function_eV": [4.85, 4.76], "mean_tensile_surface_stress_averaged_over_directions_N_per_m": 1.1, "outer_atoms_move_out_from_slab_middle_A": [{"N": -0.2}, {"V": -0.05}]}, "ground_state": {"method": "r²SCAN", "program": "dft", "energy_above_hull_meV_per_atom": 0, "magnetic_order": "none"}, "notes_on_the_results": {"notes": ["Another cut of this face gives 3.44 J/m²."]}, "run_times": {"this_property": ["The learned potential PET-OMat, first guess at the structure, which DFT may not use (9 atoms): 8 s on 4 vCPUs (AMD EPYC).", "The learned potential PET-OMat, screening and relaxations of candidate slabs, 4 runs (at most 112 atoms): from 61 s (1 face) to 5.4 min (12 faces) on 16 vCPUs, summing to 8.9 min.", "r²SCAN relaxation in a fixed cell, 5 runs (cell with vacuum): from 17 s (27 atoms, 64 k-points, 6 steps) to 76 s (54 atoms, 40 k-points, 9 steps) on 16 vCPUs, summing to 4.0 min.", "r²SCAN single point, 9 runs: from 14 s (27 atoms, 121 k-points, cell with vacuum) to 2.1 min (36 atoms, 99 k-points, cell with vacuum) on 16 vCPUs, summing to 7.6 min.", "r²SCAN single point (9 atoms, 1,815 k-points): 29 s on 4 vCPUs (Intel Xeon).", "Together these used 5.5 vCPU-hours.", "These runs were for 5 cuts of its faces together."]}}